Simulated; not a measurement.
{"material": "amorphous SiO₂/largely crystalline HfO₂ with an oxide layer of 75% Pa and 25% Ga", "family": "dipole layers between amorphous silica and largely crystalline hafnia", "design": {"dopant": "Pa", "codopant": "Ga", "share": 25}, "added_cations_1e14_per_cm2": {"Ga": 1.81, "Pa": 5.44}, "method": "Learned potentials made this structure. NEP89 quenched the two films, and PET-MAD relaxed them, and then, with every mass set to 25 u, melted the middle of the stack at 5000 K, held it at 3200 K for 4.5 ps, cooled it to 1400 K in 9 ps and then to 100 K, and relaxed it. r²SCAN at 500 eV (PAW, Γ point, dipole correction) then relaxed it for up to 12 steps, towards 0.12 eV/Å. Atoms tagged 0 stayed where the potentials put them, and those tagged 2 moved as one body. The undoped stacks' and crystalline oxides' values were calculated beforehand in the DFT code, with the same PAW files. A threshold shift is the vacuum step of a blank, which is the same stack with a layer of HfO₂, less this stack's.", "check_against_measurements": "This method missed its check: for six elements, differences between mean shifts were 0.32 V off, where 0.25 was allowed and predicting no change gives 0.44. That supports a large change's direction, and not its size. The other quantities are unchecked. No measured shift was compared for Ga. No measured shift was compared for Pa.", "limits": "There is no silicon channel, gate metal or fixed charge, and the layer was put at the interface by hand. The potentials have no explicit long-range electrostatics. PET-MAD's energies favour large dipoles more than r²SCAN's do, so it probably exaggerates differences between layers. The slab's free faces can set its gap. The melt's height is fixed by an assumed volume for each oxide, which the added thickness mostly repeats.", "note": "This is one small glass. Its step scatters from glass to glass by 0.6 to 1.2 V, depending on the layer, so only the mean of many is a prediction. A state's shares are as the DFT code divides it among the atoms, and another division would give other shares.", "zero_of_the_shifts": "The blank only adds HfO₂ to HfO₂, which should shift nothing, yet its vacuum step lies 0.26 ± 0.05 V from that of the stack with no layer, for an unknown cause. So the zero of these shifts is unsure by about that much, and those from the blank were mostly more negative than the measured ones. This layer's mean shift is negative from the blank and positive from the stack with no layer, so the calculation doesn't show which way it moves a threshold.", "threshold_shift_of_all_cells_V": {"mean": -0.136, "standard_error": 0.065, "cells": 128, "mean_from_the_stack_with_no_layer": 0.129}, "r2SCAN": {"vacuum_step_hafnia_less_silica_eV": -1.643, "slab_gap_eV": 3.138, "highest_filled_state_shares": {"O": 0.94, "Si": 0.02, "Hf": 0.0, "Pa": 0.04, "Ga": 0.0}, "lowest_empty_state_shares": {"O": 0.12, "Si": 0.0, "Hf": 0.01, "Pa": 0.87, "Ga": 0.0}, "threshold_shift_V": 0.616, "largest_force_left_eV_per_angstrom": 0.158, "dopants": {"Ga": {"effective_coordination_number": 3.86, "oxygen_bond_angstrom": 1.846, "share_of_its_oxygens_on_Si": 0.12, "share_of_its_oxygens_on_Hf": 0.88}, "Pa": {"effective_coordination_number": 5.27, "oxygen_bond_angstrom": 2.175, "share_of_its_oxygens_on_Si": 0.19, "share_of_its_oxygens_on_Hf": 0.62}}, "Si_O_Si_bridges": 44, "oxygens_on_one_Si": 8, "O_O_bonds": 0}, "structure_from_the_learned_potentials": {"cell_angstrom": [10.5, 10.5, 29.0], "elements": "O Si O Si O O O O O O Si O Si O O O O Si O Si O O O Si O O Si O O O O Si Si Si O O Si O Si O O O O O O O Si Si Si O Si O Si Si O Si O O O O Si O Si Si O O O O O O Si O O Hf O O O O O O O Hf O O Hf O O Hf Hf Hf Hf O O O O O Hf O O O O O Hf O Hf Hf Hf O Hf O Hf Hf O O O Hf O Hf Hf O O O O Hf O O O O O O Hf O O Hf O O Hf O O Hf Hf O O O O O Pa Ga O O Pa Pa O O O O O O O O Pa Pa O O Pa O O Ga O O", "tags": "10001100010110110101101110011001111100011100111000100111100001000000010011211212221112221112221121211221212112211211211221221222211222112112221111111111111111111111111111", "positions_angstrom": [[0.859, 3.056, 9.978], [8.499, 0.38, 6.237], [6.005, 5.307, 7.829], [9.253, 5.872, 6.772], [1.339, 9.071, 14.332], [6.836, 4.321, 9.879], [2.183, 1.842, 8.018], [8.112, 10.235, 7.68], [0.698, 2.908, 6.098], [6.096, 9.079, 9.282], [9.8, 2.844, 6.945], [0.623, 6.917, 10.042], [0.944, 1.709, 9.092], [5.594, 0.103, 7.211], [4.84, 4.447, 12.023], [9.042, 0.689, 11.119], [1.512, 9.627, 7.687], [6.0, 8.592, 10.885], [10.091, 1.973, 8.281], [9.596, 7.228, 9.565], [4.309, 3.862, 9.5], [7.318, 10.379, 5.225], [6.819, 0.996, 9.623], [3.716, 4.382, 10.923], [7.059, 9.668, 11.573], [7.854, 5.862, 5.94], [1.434, 7.113, 5.923], [0.032, 9.211, 12.057], [2.806, 8.244, 9.64], [1.994, 0.681, 5.657], [9.397, 4.352, 7.311], [0.852, 8.225, 13.047], [10.096, 10.009, 10.721], [1.022, 3.375, 11.513], [3.091, 0.624, 12.84], [6.328, 6.971, 10.874], [5.011, 2.874, 6.022], [5.503, 6.865, 5.722], [4.252, 7.87, 5.73], [8.707, 6.243, 10.461], [2.144, 7.768, 12.135], [0.812, 0.357, 9.994], [9.069, 6.907, 8.036], [4.816, 9.271, 5.014], [9.446, 8.848, 9.768], [2.932, 5.76, 10.616], [7.274, 5.607, 10.881], [2.5, 8.381, 8.078], [2.096, 2.129, 6.413], [8.59, 2.023, 6.215], [2.121, 7.139, 10.625], [5.71, 4.23, 5.441], [5.738, 3.947, 8.706], [0.554, 5.217, 13.515], [7.456, 4.877, 12.306], [7.395, 0.711, 11.155], [0.394, 4.791, 11.945], [1.685, 7.072, 7.542], [0.053, 6.23, 5.804], [9.991, 10.393, 5.931], [1.025, 9.971, 6.156], [5.572, 3.45, 16.937], [6.66, 10.376, 8.393], [6.28, 5.552, 6.228], [3.852, 8.416, 7.197], [5.303, 1.534, 5.14], [3.381, 3.003, 5.988], [5.571, 2.79, 7.567], [1.128, 8.597, 5.328], [0.484, 2.298, 12.598], [5.718, 0.02, 5.588], [2.946, 6.941, 5.237], [1.174, 10.226, 20.267], [6.207, 9.428, 16.866], [6.473, 9.213, 22.166], [5.509, 10.428, 15.288], [8.681, 1.516, 16.118], [6.471, 3.966, 22.167], [8.212, 4.886, 16.938], [8.224, 3.64, 23.978], [8.223, 8.892, 23.979], [4.721, 5.081, 22.461], [4.058, 7.724, 14.84], [3.055, 0.536, 15.402], [6.184, 3.635, 13.204], [9.972, 9.215, 22.163], [1.23, 1.198, 23.926], [8.222, 10.329, 22.453], [7.518, 3.0, 16.839], [10.242, 1.018, 19.794], [6.059, 7.386, 20.01], [9.975, 1.24, 21.972], [4.724, 1.198, 23.925], [2.969, 3.968, 22.168], [0.207, 6.816, 13.541], [9.221, 10.28, 14.294], [4.724, 10.328, 22.454], [6.529, 9.038, 19.022], [1.22, 3.638, 23.986], [1.135, 5.294, 20.37], [9.785, 6.983, 16.296], [6.472, 6.491, 21.976], [2.972, 7.744, 23.558], [5.298, 2.595, 20.015], [2.972, 2.491, 23.553], [2.963, 5.875, 19.62], [9.973, 2.494, 23.554], [2.997, 3.859, 19.001], [1.51, 2.841, 17.819], [1.218, 8.891, 23.98], [1.222, 5.079, 22.46], [6.542, 4.233, 19.63], [8.322, 0.267, 20.286], [2.975, 1.244, 21.966], [8.085, 4.98, 20.451], [3.35, 2.112, 20.054], [4.718, 3.638, 23.982], [8.196, 7.094, 17.449], [6.464, 0.839, 19.666], [9.975, 3.963, 22.167], [8.215, 1.201, 23.923], [5.651, 5.186, 14.575], [1.228, 6.451, 23.93], [1.221, 10.331, 22.453], [1.199, 2.396, 19.923], [2.977, 6.494, 21.973], [2.971, 9.219, 22.171], [9.972, 6.49, 21.976], [8.224, 6.45, 23.931], [3.463, 6.2, 17.619], [4.499, 1.618, 16.394], [6.47, 1.241, 21.967], [4.724, 8.888, 23.979], [6.473, 7.742, 23.558], [7.612, 2.618, 18.882], [4.848, 5.286, 20.39], [9.973, 7.746, 23.555], [4.576, 0.125, 20.306], [1.588, 7.546, 19.415], [6.47, 2.493, 23.551], [8.224, 5.08, 22.458], [4.722, 6.448, 23.935], [2.657, 3.334, 11.649], [0.453, 4.342, 17.338], [1.962, 4.624, 14.067], [4.639, 2.528, 14.4], [2.488, 2.333, 14.124], [10.474, 6.718, 20.069], [1.201, 9.308, 17.301], [2.851, 2.966, 16.273], [4.739, 5.926, 16.091], [3.827, 9.487, 13.82], [6.456, 6.07, 18.573], [4.217, 9.14, 17.459], [7.045, 1.841, 12.287], [4.724, 8.824, 11.867], [8.324, 9.162, 16.908], [6.381, 7.441, 16.411], [6.048, 0.877, 17.661], [4.162, 7.72, 19.851], [10.291, 9.862, 16.014], [9.194, 1.929, 14.07], [9.925, 4.449, 14.443], [0.567, 1.575, 15.08], [2.794, 9.3, 18.859], [7.507, 3.133, 14.702], [3.168, 1.21, 18.257], [9.918, 5.164, 16.149], [9.016, 7.305, 19.231], [0.128, 1.232, 17.878]]}, "structure_after_r2SCAN": {"cell_angstrom": [10.5, 10.5, 29.0], "elements": "O Si O Si O O O O O O Si O Si O O O O Si O Si O O O Si O O Si O O O O Si Si Si O O Si O Si O O O O O O O Si Si Si O Si O Si Si O Si O O O O Si O Si Si O O O O O O Si O O Hf O O O O O O O Hf O O Hf O O Hf Hf Hf Hf O O O O O Hf O O O O O Hf O Hf Hf Hf O Hf O Hf Hf O O O Hf O Hf Hf O O O O Hf O O O O O O Hf O O Hf O O Hf O O Hf Hf O O O O O Pa Ga O O Pa Pa O O O O O O O O Pa Pa O O Pa O O Ga O O", "tags": "10001100010110110101101110011001111100011100111000100111100001000000010011211212221112221112221121211221212112211211211221221222211222112112221111111111111111111111111111", "positions_angstrom": [[0.905, 3.141, 9.903], [8.499, 0.38, 6.237], [6.005, 5.307, 7.829], [9.253, 5.872, 6.772], [1.566, 9.072, 14.255], [6.877, 4.297, 9.844], [2.183, 1.842, 8.018], [8.112, 10.235, 7.68], [0.698, 2.908, 6.098], [6.128, 9.056, 9.255], [9.8, 2.844, 6.945], [0.684, 6.908, 10.021], [0.956, 1.745, 9.084], [5.594, 0.103, 7.211], [4.928, 4.471, 11.985], [9.126, 0.657, 11.131], [1.512, 9.627, 7.687], [6.084, 8.552, 10.842], [10.091, 1.973, 8.281], [9.658, 7.231, 9.538], [4.325, 3.847, 9.492], [7.318, 10.379, 5.225], [6.854, 0.984, 9.622], [3.789, 4.425, 10.9], [7.158, 9.622, 11.521], [7.854, 5.862, 5.94], [1.434, 7.113, 5.923], [0.161, 9.168, 12.001], [2.833, 8.277, 9.634], [1.994, 0.681, 5.657], [9.397, 4.352, 7.311], [0.972, 8.209, 13.026], [10.195, 9.994, 10.697], [1.077, 3.466, 11.434], [3.267, 0.621, 12.757], [6.399, 6.934, 10.844], [5.011, 2.874, 6.022], [5.503, 6.865, 5.722], [4.252, 7.87, 5.73], [8.783, 6.242, 10.435], [2.251, 7.724, 12.123], [0.875, 0.402, 10.001], [9.069, 6.907, 8.036], [4.816, 9.271, 5.014], [9.532, 8.858, 9.731], [3.017, 5.79, 10.556], [7.36, 5.579, 10.824], [2.5, 8.381, 8.078], [2.096, 2.129, 6.413], [8.59, 2.023, 6.215], [2.176, 7.148, 10.601], [5.71, 4.23, 5.441], [5.738, 3.947, 8.706], [0.571, 5.224, 13.518], [7.608, 4.82, 12.221], [7.478, 0.667, 11.114], [0.412, 4.84, 11.924], [1.685, 7.072, 7.542], [0.053, 6.23, 5.804], [9.991, 10.393, 5.931], [1.025, 9.971, 6.156], [5.772, 3.418, 16.702], [6.66, 10.376, 8.393], [6.28, 5.552, 6.228], [3.852, 8.416, 7.197], [5.303, 1.534, 5.14], [3.381, 3.003, 5.988], [5.571, 2.79, 7.567], [1.128, 8.597, 5.328], [0.585, 2.33, 12.463], [5.718, 0.02, 5.588], [2.946, 6.941, 5.237], [1.736, 10.35, 20.09], [6.663, 9.607, 16.593], [7.079, 9.308, 21.97], [5.775, 10.543, 15.076], [9.115, 1.534, 15.939], [7.076, 4.061, 21.971], [8.285, 4.608, 17.088], [8.829, 3.735, 23.782], [8.828, 8.986, 23.783], [5.326, 5.175, 22.265], [4.386, 7.756, 14.781], [3.225, 0.557, 15.281], [6.304, 3.627, 13.131], [10.577, 9.309, 21.966], [1.835, 1.293, 23.73], [8.827, 10.424, 22.256], [7.688, 2.741, 16.669], [10.791, 1.136, 19.652], [6.591, 7.602, 19.897], [10.58, 1.334, 21.775], [5.329, 1.293, 23.729], [3.575, 4.062, 21.972], [0.285, 6.833, 13.541], [9.569, 10.427, 14.105], [5.329, 10.423, 22.257], [7.086, 9.186, 18.773], [1.826, 3.733, 23.79], [1.719, 5.388, 20.179], [9.99, 6.782, 16.263], [7.078, 6.585, 21.78], [3.577, 7.839, 23.361], [5.891, 2.79, 19.782], [3.577, 2.586, 23.357], [3.574, 6.005, 19.485], [10.578, 2.588, 23.358], [3.54, 4.013, 18.839], [1.972, 3.071, 17.781], [1.823, 8.986, 23.784], [1.828, 5.174, 22.264], [7.245, 4.418, 19.219], [8.901, 0.321, 20.126], [3.58, 1.339, 21.769], [8.712, 5.039, 20.217], [3.976, 2.259, 19.89], [5.323, 3.733, 23.785], [8.687, 7.501, 17.429], [7.051, 0.968, 19.503], [10.581, 4.058, 21.97], [8.821, 1.296, 23.727], [6.001, 5.238, 14.431], [1.834, 6.546, 23.733], [1.826, 10.425, 22.256], [1.74, 2.5, 19.81], [3.582, 6.589, 21.777], [3.576, 9.313, 21.975], [10.577, 6.585, 21.78], [8.83, 6.545, 23.735], [4.024, 6.42, 17.521], [4.715, 1.63, 16.276], [7.076, 1.336, 21.771], [5.329, 8.983, 23.783], [7.079, 7.837, 23.362], [8.161, 2.57, 18.731], [5.498, 5.452, 20.161], [10.578, 7.841, 23.359], [5.152, 0.285, 20.116], [2.152, 7.656, 19.296], [7.076, 2.588, 23.355], [8.83, 5.175, 22.262], [5.328, 6.542, 23.739], [2.709, 3.399, 11.606], [0.698, 4.387, 17.322], [1.992, 4.59, 13.985], [4.78, 2.565, 14.213], [2.679, 2.403, 13.968], [11.047, 6.807, 19.889], [1.681, 9.403, 17.213], [3.076, 2.973, 16.101], [5.273, 6.104, 15.975], [3.979, 9.509, 13.756], [7.068, 6.4, 18.427], [4.728, 9.43, 17.271], [7.173, 1.809, 12.239], [4.823, 8.808, 11.834], [8.885, 9.406, 16.728], [6.887, 7.643, 16.206], [6.551, 1.036, 17.419], [4.704, 7.926, 19.674], [10.832, 10.312, 15.946], [9.305, 1.888, 13.785], [9.96, 4.417, 14.434], [0.823, 1.656, 14.856], [3.276, 9.392, 18.682], [7.646, 2.998, 14.581], [3.646, 1.345, 18.125], [9.929, 4.983, 16.218], [9.598, 7.547, 19.18], [0.651, 1.368, 17.698]]}, "run_times": ["melt and quench of 2 cells with the learned potential PET-MAD, 64 runs (170 atoms): 2,707 to 6,638 s each on 4 vCPUs (AMD EPYC, Intel Xeon).", "r²SCAN relaxation, 128 runs (170 atoms): 291 to 1,567 s each on 16 vCPUs (AMD EPYC, Intel Xeon).", "HSE06 single point, 4 runs (170 atoms): 476 to 1,054 s each on 16 vCPUs (AMD EPYC, Intel Xeon)."]}